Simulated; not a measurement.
{"formula": "SrSi7N10", "space_group": "Pc", "property": "point defect", "of": {"defect": "Li on Sr's site"}, "method": {"name": "DD-RSH-CAM supercell at one k-point, with the atoms held where r²SCAN left them after a search in PBEsol, and corrected for its size", "program": "VASP 6.6.1, with our DFT code for the band gap and the permittivities, and pydefect 0.10.1 for the correction", "known_error": "Four deep acceptors' levels were 0.4 to 1.2 eV deeper than measured."}, "notes": ["Charges from +1 to −1 were calculated, in a supercell of 72 atoms whose images lie 9.6 Å apart. There, at one mean-value k-point, away from Γ, VASP relaxed nine defect structures with PBEsol, and then, with r²SCAN, the best at each charge that the defect held. A relaxation stops, often at its first step in the second functional, once it is predicted to gain under 4 meV more in the first or 8 meV in the second, and that gain is counted. One that runs out of steps may have up to 50 meV left. The size correction (after Kumagai and Oba) uses a static permittivity of 9 to 25 by axis.", "Only the nearest neighbours are listed, so longer bonds may be left out.", "The remaining notes are on the crystal's structure and ground state.", "The gap in r²SCAN is typically 20 to 30% too narrow, by our tests."], "caution": "Some of these results are doubtful; see the notes after them.", "structure": {"cell": {"a": 6.835, "b": 6.729, "c": 9.61, "beta": 106.11}, "sites": [["Sr", "2a", 0.005, 0.0507, 0.0054], ["Si", "2a", 0.1015, 0.3761, 0.3556], ["Si", "2a", 0.2852, 0.3654, 0.6721], ["Si", "2a", 0.4121, 0.0258, 0.3372], ["Si", "2a", 0.467, 0.3708, 0.9773], ["Si", "2a", 0.5972, 0.0267, 0.649], ["Si", "2a", 0.6548, 0.3805, 0.2811], ["Si", "2a", 0.8419, 0.395, 0.5913], ["N", "2a", 0.0635, 0.3821, 0.532], ["N", "2a", 0.2037, 0.156, 0.3335], ["N", "2a", 0.2471, 0.416, 0.8405], ["N", "2a", 0.3827, 0.1317, 0.6879], ["N", "2a", 0.4524, 0.4619, 0.1411], ["N", "2a", 0.5043, 0.1175, 0.9931], ["N", "2a", 0.6319, 0.1298, 0.3006], ["N", "2a", 0.6644, 0.4986, 0.4406], ["N", "2a", 0.7952, 0.1659, 0.6437], ["N", "2a", 0.872, 0.422, 0.2263]], "relaxed_in": "r²SCAN", "starting_structure": "a calculated one from the Materials Project"}, "values": {"host_band_gap_eV": 6.33, "stable_charges": [0, -1], "further_charges_may_be_stable": true, "transition_levels": [{"charges": "0/-1", "above_valence_band_eV": 1.46, "below_conduction_band_eV": 4.87}]}, "ground_state": {"method": "r²SCAN", "program": "our DFT code", "energy_above_hull_meV_per_atom": 16, "magnetic_order": "none"}, "notes_on_the_results": {"notes": ["VASP then ran DD-RSH-CAM on three of the defect's structures and on the perfect cell, with the atoms held. Those are the states that were stable in r²SCAN or might become so, and the hybrid hasn't tested any other charge. The valence-band top is the perfect cell's highest level, moved by r²SCAN's step from its k-point to the true top, and the gap of 6.3 eV is DD-RSH-CAM's by our DFT code. DD-RSH-CAM's share of exact exchange falls from 100% at short range to 25% at long range, which is the inverse of the crystal's electronic permittivity, and is half way between at 0.3 Å.", "As the Fermi level rises through the gap, the defect's charge goes from 0 to −1. (0/−1) lies 1.46 eV above the valence-band top and 4.87 eV below the conduction-band bottom. No positive state was found to be stable in the gap (but no starting structure put a second hole into the first one's distortion).", "Counting from the valence-band top, the study from r²SCAN's energies, in HSE06's gap of 5.3 eV, has (0/−1) at 1.07 eV. That puts (0/−1) 4.25 eV below HSE06's conduction-band bottom. That study's energy at a charge of 0 isn't plain r²SCAN's, whose self-interaction tends to spread a carrier. The trapped hole's energy is taken from its orbital, as calculated in the same structure without that carrier.", "At a charge of −1, it has 4 N at 2.03 to 2.93 Å, where Sr had 6 N at 2.65 to 3.15 Å (of which 2 N are now 3.92 Å away), and lies 1.4 Å off the site. At a charge of 0, with one unpaired electron and 78% of the atoms' spin on one N, it has 4 N at 2.02 to 2.91 Å, where Sr had 6 N at 2.65 to 3.15 Å (of which 2 N are now 3.91 Å away), and lies 1.4 Å off the site.", "At a charge of 0, DD-RSH-CAM leaves a force of 0.8 eV/Å, net of any in the perfect cell, on an atom, so that state might gain up to some tenths of an eV by relaxing. With self-interaction taken out, the study in r²SCAN traps a hole 1.07 eV from the valence-band top, at a charge of 0. Methods can differ by half an eV or more on such a carrier, even on one structure."]}, "run_times": {"this_property": ["Our DFT code, r²SCAN DFPT permittivity and Born charges with their ground state (36 atoms, 24 k-points, further k-points of its own for the field's response): 27 s on 16 vCPUs (AMD EPYC).", "Our DFT code, RPA@r²SCAN dielectric matrix at one q-point with its ground state (36 atoms, 2 k-points, 1,771 empty bands, 150 eV screening cutoff): 76 s on 16 vCPUs (AMD EPYC).", "Our DFT code, DD-RSH-CAM single point (36 atoms, 12 k-points): 1.8 min on 16 vCPUs (AMD EPYC).", "Our DFT code, DD-RSH-CAM's screened stand-in single point with band energies (36 atoms, 12 k-points, bands at 1 k-point): 2.3 min on 16 vCPUs (AMD EPYC).", "Our DFT code, r²SCAN single point (36 atoms, 24 k-points): 22 s on 4 vCPUs (AMD EPYC).", "Our DFT code, HSE06 single point with band energies (36 atoms, 12 k-points, bands at 1 k-point): 1.8 min on 16 vCPUs (AMD EPYC).", "Our DFT code, r²SCAN single point with band energies (36 atoms, 48 k-points, bands at 4 k-points): 13 s on 16 vCPUs (AMD EPYC).", "Our DFT code, r²SCAN DFPT Γ-point phonons, permittivity and Born charges with their ground state (36 atoms, 24 k-points, further k-points of its own for the field's response): 1.7 min on 16 vCPUs (AMD EPYC).", "pydefect, finite-size charge corrections, 17 runs: 2 to 3 s each on 4 vCPUs (AMD EPYC), summing to 41 s.", "Its runs, timed or not, include those on the perfect crystal, and the semilocal search for the defect's structures."]}}